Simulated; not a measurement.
{"formula": "Ca3Mn2O6", "space_group": "I4/mmm", "property": "altermagnetism and spin splitting", "method": {"name": "r²SCAN+U (U = 1.7 eV on Mn)", "program": "dft", "known_error": "Its classing of a given order agreed with a second analysis for all 137 antiferromagnets in our tests, so it is as sure as the calculated order and structure."}, "notes": ["The remaining notes are on the crystal's structure and ground state.", "In our tests on oxides, the gap in r²SCAN with a U missed measured ones by 0.5 eV on average, and was about as often too wide as too narrow.", "r²SCAN+U can choose the wrong magnetic order, or give one to a crystal that really has none."], "caution": "The crystal's structure or ground state is in some doubt; see the notes after the results.", "structure": {"cell": {"a": 3.733, "c": 19.165}, "sites": [["Ca", "2a", 0, 0, 0], ["Ca", "4e", 0, 0, 0.1854], ["Mn", "4e", 0, 0, 0.4056], ["O", "4e", 0, 0, 0.3014], ["O", "8g", 0, 0.5, 0.0809]], "relaxed_in": "r²SCAN+U (U = 1.7 eV on Mn)", "starting_structure": "a calculated one from the Alexandria database"}, "values": {"is_altermagnet": false, "largest_spin_moment_within_a_sphere_μB": 3.06}, "ground_state": {"method": "r²SCAN+U", "program": "dft", "energy_above_hull_meV_per_atom": 62, "magnetic_order": "antiferromagnetic"}, "notes_on_the_results": {"notes": ["In the calculated order, spins are opposed in all of the Mn–Mn pairs at 3.62 Å and in all at 3.73 Å. The real crystal's pattern can be another.", "It isn't an altermagnet, since a translation takes one spin's atoms to the other's, which makes the two spins' bands the same at every k-point. None of the orders that were searched is one.", "The remaining notes are on the crystal's structure and ground state.", "Another structure of this formula, one built by analogy in space group R-3c, lies 52 meV per atom below the crystal."]}}